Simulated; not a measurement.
{"film": "amorphous In–Si–Zn oxide (In:Si:Zn = 3:1:2)", "defect": "one added H", "series": "Added H atoms in amorphous In–Si–Zn oxide (In:Si:Zn = 3:1:2), from site to site", "method": "Plane-wave PAW DFT in our DFT code, at the one k-point (¼, ¼, ¼) and at the film's own fixed lattice. r²SCAN found the structures, with the middle of a smooth cutoff at 330 eV in the searches and then at 540 eV. HSE06, DD-PBE0 and HISS are single points at those structures, at 510 eV. DD-PBE0 has 1/ε∞ = 0.282 of exact exchange, by the film's calculated ε∞, and HISS is a double range-separated hybrid. An even number of electrons was relaxed without spin, and then tested for a lower magnetic state in r²SCAN, but in the hybrids only at saddles with a narrow gap. \"HSE06, relaxed\" is no single point, but has each structure converged again in HSE06. At each charge DFT relaxed starting structures about the site, and for a full shell that stayed there a learned potential proposed more. The lowest form at the site was taken, which needn't be the lowest in the cell. Where hops were searched, it then settled, step by step, into any lower minimum that it reaches with its electrons kept, either over less than 0.2 eV or, if that minimum is no hop away, by a way no higher than its lowest hop. Values are for the settled form unless they say otherwise. H was searched throughout one sphere, of radius 3.5 Å about an O, so its forms lie at different places. At +1 it's a hydroxyl. At −1 it was searched as H⁻ on metal, and separately as a hydroxyl beside two electrons that metals trap within 4.2 Å of the H, and a level takes the lower of those in each method unless it says otherwise. That second search mostly began by drawing two metals together as the O between them made way, or by making room for a lone pair on any Sn, Sb or Ge. It had no learned potential, hops or settling, so how fast its form arises is unknown, and charge 0 wasn't started from it. A formation energy has the Fermi level at the conduction edge, counts O from ½O₂ and H from ½H₂ at rest, and has Kumagai and Oba's correction for a charge's images. A level (q/q′) is the Fermi level at which those charges tie. Levels are counted from the same method's conduction edge in the perfect cell, with its atoms at rest, so a negative one is in the gap and a positive one in the band. That edge is at Γ, from a 2×2×2 mesh. Electrons that spread over more than a quarter of the atoms are the band's, and give no value. Atoms' shares and charges, lengths and harmonic wavenumbers are r²SCAN's. A free energy adds the ideal gas and three modes for each atom that comes or goes, and no other change in the film's vibrations or edges. To see whether the glass itself had relaxed, each full shell's form was undone, with any missing O put back in the best of up to 25 holes. A form one hop away wasn't, and may include such a gain. It's the end of one of the lowest few hops, and others may end lower. A metal counts as bonded to O and to H within 2.65 and 2.45 Å for In, 2.15 and 1.95 Å for Si and 2.5 and 2.25 Å for Zn. A bond to O is broken or made if it passes that by 0.15 Å on both sides. Coordinates are in Å from the O, the vacant site, the H or the middle of two H.", "film's_making": "The film is modelled by 6 cubic and periodic cells of 145 atoms, with no surface and no hydrogen of their own. They're fully oxidised (In at +3, Si at +4, Zn at +2), so no cation dopes them, and they have no carriers. A learned potential cooled each from a melt, at 30 K/ps from 1,900 to 700 K, at no pressure. Its cations began mixed at random, and cells so small can't show whether they would separate. r²SCAN relaxed the cells to zero pressure, though a cube keeps a shear stress, mostly of 1 to 2 GPa, and aged them: it put a vacancy (neutral, and +2) or a proton at each O, or a hydride beside each metal atom, relaxed, undid that and relaxed again, and kept forms that were over 0.04 eV lower with no O–O or metal–metal bond. A wider search can still find lower ones. A sputtered or ALD film isn't made so, and its structure may differ.", "known_errors": "A random sample of defects was repeated, across some tens of amorphous oxides of In or Sn with various other cations. At the same structures, 34 r²SCAN levels differed in VASP by 0.03 eV, and 70 formation energies by 0.05 (root mean squares; 2 and 4% of the gap). From each method's conduction edge, 136 levels lay on average 0.53 eV higher in r²SCAN than in the RPA with G₀W₀'s edge, and 0.38 higher in HSE06 (20 and 14% of G₀W₀'s gap). DD-PBE0's and HISS's differed from the RPA's by 2 and 4% of it (root mean squares), though their gaps are 19 and 23% wider. None of those was a one-electron level, or that of a hydroxyl's own search. At 16 sites in ten oxides with other cations than In, Ga and Zn, about 50% more starts were added to r²SCAN's search for a hydroxyl at −1. Fourteen kept their energy within 0.05 eV. One came out 0.09 eV higher, and one 0.74 lower, which lowers its level by about a third of r²SCAN's gap. The following tests are of the same methods in amorphous In–Ga–Zn oxides. At 34 sites r²SCAN's search was repeated with twice the effort and another seed. Of their 60 forms, 49 kept their energy within 0.05 eV. Seven came out lower, by up to 0.4 eV (about 30% of r²SCAN's gap), and four higher, by up to 0.75. Forms in five compositions were relaxed again in cells eight times as large, in r²SCAN at the lower cutoff and with no new search. Some bare vacancies then gave their electrons to the band, and fell by 0.4 to 1.5 eV (30% of r²SCAN's gap or more), so the small cell can hold forms that a film wouldn't. They were all three neutral ones whose filled level lay within 0.3 eV of the conduction edge, three of 13 from there to 0.7, and seven of nine at +1 within 0.6, but none of 13 deeper forms. With electrons kept at the defect, 39 levels moved by 0.05 eV (root mean square; 4% of that gap), and 81 formation energies by 0.06, but 20 others, in which more than five atoms move over 0.5 Å, by 0.18 (15%). Those tests were made before the hydroxyl was searched at −1. With about twice the starts its energy stayed within 0.05 eV at 17 of 24 sites, fell at six, by up to 0.3 eV (about 25% of r²SCAN's gap), and rose at one, by 0.4. A site then also starts from the whole cell's other minima, which lowered about one in eight, by a median of 0.3 eV and up to 1.2. Others may be missed by as much. In cells eight times as large, 20 forms with two electrons trapped beside one H were relaxed again too. Five of the nine whose filled level lay over r²SCAN's conduction edge or within 0.3 eV of it gave them to the band, but none of 11 deeper ones. With their electrons kept, their levels moved by 0.05 eV (root mean square; 3% of r²SCAN's gap). With the hydroxyl, 13 r²SCAN levels differed in VASP by 0.02 eV (2% of the gap), and 11 lay on average 0.57 eV over the RPA's, HSE06's 0.36 over, DD-PBE0's 0.04 under and HISS's 0.06 over (19, 12, 1 and 2% of G₀W₀'s gap). The correction for images puts its whole charge at the H, which by a model of two point charges lowers its level by about 0.02 eV.", "lab_check": "Nothing that this method gives for defects in this film has been checked against measurements. Against six measured amorphous oxides with Sn or Mg, HSE06's gaps were on average 31% too narrow, and HISS's and DD-PBE0's 12 and 15% off (root mean squares). What follows is of the same method in oxides of In, Ga and Zn alone. We found no measured thermodynamic level or formation energy of this defect in an amorphous film, so those and their trends with composition are unchecked. r²SCAN and HSE06 make H a shallow donor in crystalline ZnO, In₂O₃ and β-Ga₂O₃, as H or muonium is observed to be, while DD-PBE0 and HISS put its (+1/−1) level 0.3 eV under β-Ga₂O₃'s conduction edge. In dense amorphous InGaZnO₄ each method makes the lowest H⁺ stabler than the lowest H⁻ up to the conduction edge, in all eight cells, and in HSE06 no neutral atom was stable at any of 58 sites, as measured carriers and muons imply. A hydroxyl beside two trapped electrons, which was searched after that check, is stabler than the cell's lowest H⁺ at the edge in one of them in DD-PBE0 and HISS, and in none in r²SCAN or HSE06. With no bar set, H⁻'s filled level there (at the 50 or so sites where it stood out from the valence band) was on average 27% shallower in HSE06 than a measured state that grows with H but may be OH's, and 3 to 6% deeper in HISS and DD-PBE0. Five of hydrogen's harmonic wavenumbers in crystalline ZnO and In₂O₃ were 5.3% from measured ones in r²SCAN (root mean square, with the stretches' anharmonicity taken out), which just misses our bar of 5%. HSE06's gap of amorphous InGaZnO₄ is 21% under measured ones, and DD-PBE0's and HISS's are 8 to 9% over.", "cell": {"atoms": "In30 Si10 Zn20 O85", "side_Å": 12.23, "film's_density_g/cm³": 5.81}, "site": "cell 5, site 95, an O that was chosen at random, apart from its cell's others", "cell's_gap_eV": {"r²SCAN": 1.31, "HSE06": 2.4, "DD-PBE0": 3.4, "HISS": 3.3, "HSE06, relaxed": 2.47}, "calculated_static_permittivity_in_the_correction": 13.3, "charges": [{"charge": "+1", "starting_structures": "57, of which 6 went to another place or bonding", "hydrogen_is": "a hydroxyl", "hydrogen": [{"nearest_O_Å": 0.996, "next_O_Å": 1.8, "between_those_O_Å": 2.78, "nearest_O's_metals": "Zn at 2.03 Å (4 O), Zn at 2.06 Å (4 O), In at 2.29 Å (6 O)", "Bader_charge_e": 0.6}], "from_the_chosen_site_Å": 3.48, "film's_change": {"furthest_move": "O by 0.62 Å", "move_over_0.5_Å": "2 O", "bonds_broken": "1 In–O"}, "atoms_within_3.5_Å_xyz": "H 0.00 0.00 0.00; O 0.70 0.71 -0.05; O -0.96 -1.52 0.00; Zn 1.33 0.46 1.90; Zn 0.30 1.43 -1.90; O -1.15 0.17 -2.32; Zn 0.33 -2.31 1.32; O 2.11 -1.31 1.09; In 2.52 -0.27 -1.04; O -0.35 0.29 2.75; In -0.47 -1.81 -2.16; O 1.51 -1.91 -1.62; O -2.92 0.87 0.24; Zn -2.27 1.53 -1.41; In -2.83 -1.20 0.78; In -1.97 1.53 2.32; O -0.81 2.97 -1.63", "H's_wavenumbers_cm⁻¹": [3127, 1192, 977], "formation_energy_eV": {"r²SCAN": -1.07, "HSE06": -0.98, "DD-PBE0": -0.59, "HISS": -0.76, "HSE06, relaxed": -0.9}, "of_which_the_images'_correction_in_r²SCAN_eV": 0.09}, {"charge": "0", "searched_without": "any start from the hydroxyl beside trapped electrons, which with one electron may be a form too, and the lowest", "starting_structures": "2, of which 1 trapped their charge elsewhere in the film and 1 gave electrons to the conduction band", "no_form": "r²SCAN found none here, and the hybrids weren't tried."}, {"charge": "−1", "searched_as": "H⁻ on metal", "starting_structures": "45, of which 7 gave electrons to the conduction band and 9 went to another place or bonding", "hydrogen_is": "H on metal", "hydrogen": [{"nearest_O_Å": 2.511, "its_metals": "Zn at 1.59 Å (4 O), In at 1.91 Å (5 O)", "Bader_charge_e": -0.41}], "from_the_chosen_site_Å": 2.74, "film's_change": {"furthest_move": "O by 1.13 Å", "move_over_0.5_Å": "9 O, 3 In and 1 Zn", "bonds_broken": "7 In–O", "bonds_made": "4 In–O and 3 Zn–O"}, "atoms_within_3.5_Å_xyz": "H 0.00 0.00 0.00; Zn 1.15 -0.89 -0.64; In -1.25 -0.96 1.08; O 0.57 -0.19 -2.44; O 0.62 -1.93 1.50; O -2.47 0.52 0.29; O -0.78 2.58 0.66; O -0.43 0.38 2.74; O 2.73 0.47 -0.88; Si -2.20 2.06 0.03; O 2.15 1.02 2.11; Zn 0.36 2.18 2.32; O -2.34 -2.21 -0.31; Zn 0.58 3.36 -0.47; In 1.55 -0.75 3.05", "H's_wavenumbers_cm⁻¹": [1748, 1149, 552], "highest_filled_Kohn–Sham_level_with_over_8%_on_H,_where_near_or_over_the_valence_edge_eV": {"r²SCAN": -1.4, "HSE06": -2.33, "DD-PBE0": -3.31, "HISS": -3.15, "HSE06, relaxed": -2.42}, "formation_energy_eV": {"r²SCAN": 0.91, "HSE06": 0.67, "DD-PBE0": 0.21, "HISS": 0.22, "HSE06, relaxed": 0.64}, "of_which_the_images'_correction_in_r²SCAN_eV": 0.05}, {"charge": "−1", "searched_as": "a hydroxyl beside two trapped electrons", "starting_structures": "96, of which 46 gave electrons to the conduction band, 14 went to another place or bonding and 3 trapped their charge elsewhere in the film", "hydrogen_is": "a hydroxyl", "hydrogen": [{"nearest_O_Å": 1.028, "next_O_Å": 1.58, "between_those_O_Å": 2.59, "nearest_O's_metals": "Zn at 2.03 Å (4 O), Zn at 2.05 Å (4 O), In at 2.26 Å (6 O)", "Bader_charge_e": 0.62}], "trapped_electrons": {"of_the_highest_filled_level": "In with 4 O has 26% (and gains 0.78 e), Zn with 5 O has 8% (and gains 0.13 e)", "closest_of_those_metals": "In–Zn at 2.94 Å, against 3.99 in the perfect film"}, "from_the_chosen_site_Å": 3.49, "film's_change": {"furthest_move": "In by 1.00 Å", "move_over_0.5_Å": "1 In and 4 O", "bonds_broken": "3 In–O", "bonds_made": "1 In–O"}, "atoms_within_3.5_Å_xyz": "H 0.00 0.00 0.00; O 0.69 0.76 -0.03; O -0.80 -1.36 -0.01; Zn 1.26 0.47 1.92; Zn 0.30 1.46 -1.90; O -1.16 0.22 -2.34; Zn 0.31 -2.29 1.28; In 2.49 -0.22 -0.97; O 2.09 -1.30 1.08; In -0.43 -1.76 -2.15; O -0.39 0.33 2.82; O 1.56 -1.87 -1.65; O -2.93 0.82 0.24; Zn -2.28 1.57 -1.38; In -2.93 -1.42 -0.13; In -2.07 1.42 2.27", "H's_wavenumbers_cm⁻¹": [2508, 1324, 1126], "trapped_electrons'_Kohn–Sham_level_eV": {"r²SCAN": 0.09, "HSE06": -0.35, "DD-PBE0": -1.18, "HISS": -0.7, "HSE06, relaxed": -0.53}, "formation_energy_eV": {"r²SCAN": 0.06, "HSE06": -0.15, "DD-PBE0": -0.54, "HISS": -0.31, "HSE06, relaxed": -0.21}, "of_which_the_images'_correction_in_r²SCAN_eV": 0.1, "to_add_for_a_free_energy_eV": {"for its H, against 0.05 bar of H₂": {"100 °C": 0.43}}, "relaxed_at_+1,_in_r²SCAN_at_the_lower_cutoff": {"over_the_form_given_at_+1_eV": 0.0, "film's_furthest_atom_from_its_first_place_Å": 0.62}}], "level_(+1/−1)_from_the_conduction_edge_eV": {"r²SCAN": 0.57, "HSE06": 0.41, "DD-PBE0": 0.03, "HISS": 0.23, "HSE06, relaxed": 0.35}, "that_level_with_each_form_at_−1_eV": {"searched as H⁻ on metal": {"r²SCAN": 0.99, "HSE06": 0.82, "DD-PBE0": 0.4, "HISS": 0.49, "HSE06, relaxed": 0.77}, "searched as a hydroxyl beside two trapped electrons": {"r²SCAN": 0.57, "HSE06": 0.41, "DD-PBE0": 0.03, "HISS": 0.23, "HSE06, relaxed": 0.35}}, "stable_charge_at_the_conduction_edge,_before_any_hop": {"r²SCAN": "+1", "HSE06": "+1", "DD-PBE0": "+1", "HISS": "+1", "HSE06, relaxed": "+1"}, "those_methods_agree_on_it": true, "repeats": [{"method": "Exact exchange with RPA correlation in our DFT code, on r²SCAN's orbitals, with a screening cutoff of 200 eV and at the same k-point and structures. The program warns of so coarse a mesh, but in one InGaZnO₄ cell a 2×2×2 one moved a level and two barriers by under 0.01 eV (about 1% of a barrier). The gap and the edge are G₀W₀'s, on r²SCAN, with a 2×2×2 mesh and a screening cutoff of 100 eV, and the images' correction is r²SCAN's.", "cell's_gap_eV": 2.8, "level_(+1/−1)_with_the_first_form_at_−1,_from_the_conduction_edge_eV": 0.33}], "notes": ["In the second form at −1, in r²SCAN, the highest filled level lies over the conduction edge or within 0.3 eV of it, so in a larger cell the band may take its electrons."], "note_on_the_runs": "A run of rough relaxations has up to four, with the time of all and the steps of the longest.", "run_times": ["rough r²SCAN relaxations of a search, in our DFT code, 59 runs (145 to 146 atoms): 64 to 1,074 s each on 4 vCPUs (AMD EPYC, AMD EPYC 9755, Intel Xeon).", "relaxations with a learned potential, and not DFT, 2 runs (146 atoms): 8 to 9 s each on one shared H100.", "r²SCAN relaxation and single point, in our DFT code, 5 runs (145 to 146 atoms): 130 to 224 s each on 8 vCPUs (AMD EPYC, AMD EPYC 9755).", "single points in HSE06, DD-PBE0, HISS, with the search for lower states, in our DFT code, 4 runs (145 to 146 atoms): 34 to 56 s each on one H100.", "HSE06 relaxation and single point, in our DFT code, 4 runs (145 to 146 atoms): 19 to 21 s each on one H100.", "r²SCAN force constants by finite differences, in our DFT code, 3 runs (146 atoms): 166 to 427 s each on 8 vCPUs (AMD EPYC 9755).", "the molecule H₂ in each method, in our DFT code (2 atoms): 59 s on one H200.", "single point with r²SCAN, then GW, in our DFT code (145 atoms): 42 s on one H100.", "single point with r²SCAN, then the RPA, in our DFT code, 2 runs (146 atoms): 65 to 70 s each on one H100.", "single points in r²SCAN, HSE06, DD-PBE0, HISS, with the search for lower states, in our DFT code (145 atoms): 94 s on one H100.", "single points in HSE06, with the search for lower states, in our DFT code (145 atoms): 35 s on one H100."]}